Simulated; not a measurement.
{"series": "Core levels after adsorption of compounds of C on amorphous HfO₂ with 6.7 OH per nm²", "what_changes": "the ligands", "about": "These values are gathered from the members' own records, and the series may have further members that aren't given here. A pair of members is compared in the methods that have both. The methods disagree on it if two put it in opposite orders, each by more than any stated margin, and it's otherwise too close to tell if one is within that margin. Signs are counted likewise. A percentage is null where the mean size is within the margin. Agreement between methods doesn't show that they're right.", "quantities": [{"quantity": "F 1s binding energy from the clean face's vacuum level, in eV", "methods_and_checks": ["Plane-wave PAW DFT in VASP 6.6.1, as the difference of total energies with and without a core hole, corrected on a surface for the hole's periodic images. Each functional takes the same structure, which r²SCAN+rVV10 in our DFT code relaxed, mostly from a learned potential's proposal. Each element's binding energies are tied to one measured line, so the functionals' agreement on their size shows little, and it's their changes between members that test them. The runs have a frozen core, and on our test molecules r²SCAN's 2p shifts of Al, Si, P and S were on average 6 to 7% larger than all-electron PySCF's, by up to 0.6 eV, and some metals' were off by as large a share or more. A small shift whose initial- and final-state parts nearly cancel can be off by a larger one. A member with unlike atoms of an element gives the sort that its note names. Unless the quantity names an element, that atom can be of another element from one member to the next, as the one that binds comes first. Outside metals each face has its own zero, its vacuum level, so a change of binding energy between faces includes that of their potentials, and spectra wouldn't show it as it stands. Members can differ in their site and coverage, and their own records have the known errors."], "members": [{"member": "CH3F", "note": "1s of F in CH3F, bonded to C, and to Hf of the surface; its sort is unchecked against measurements", "r²SCAN": 692.27, "HSE06": 692.25, "PBEsol": 692.21}, {"member": "CH2F2", "note": "1s of F in CH2F2, bonded to C, and to Hf of the surface; its sort is unchecked against measurements", "r²SCAN": 692.7, "HSE06": 692.68, "PBEsol": 692.59}, {"member": "CHF3", "note": "1s of F in CHF3, bonded to C, and to Hf of the surface; its sort is unchecked against measurements", "r²SCAN": 693.14, "HSE06": 693.15, "PBEsol": 693.0}], "agreement": {"margin": 0.1, "all methods": {"on_each_member's_sign": {"agree": 3, "disagree": 0}, "on_each_pair's_order": {"agree": 3, "disagree": 0}}, "HSE06 against r²SCAN": {"on_each_member's_sign": {"agree": 3, "disagree": 0}, "on_each_pair's_order": {"agree": 3, "disagree": 0}, "mean_difference": -0.01, "mean_absolute_difference_as_percent_of_the_mean_size": 0.0, "mean_absolute_difference_in_changes_between_members_as_percent_of_their_mean_size": 3.4}, "PBEsol against r²SCAN": {"on_each_member's_sign": {"agree": 3, "disagree": 0}, "on_each_pair's_order": {"agree": 3, "disagree": 0}, "mean_difference": -0.103, "mean_absolute_difference_as_percent_of_the_mean_size": 0.0, "mean_absolute_difference_in_changes_between_members_as_percent_of_their_mean_size": 9.2}}}, {"quantity": "shift of the named atom's line from the free molecule's, in eV", "methods_and_checks": ["Plane-wave PAW DFT in VASP 6.6.1, as the difference of total energies with and without a core hole, corrected on a surface for the hole's periodic images. Each functional takes the same structure, which r²SCAN+rVV10 in our DFT code relaxed, mostly from a learned potential's proposal. Each element's binding energies are tied to one measured line, so the functionals' agreement on their size shows little, and it's their changes between members that test them. The runs have a frozen core, and on our test molecules r²SCAN's 2p shifts of Al, Si, P and S were on average 6 to 7% larger than all-electron PySCF's, by up to 0.6 eV, and some metals' were off by as large a share or more. A small shift whose initial- and final-state parts nearly cancel can be off by a larger one. A member with unlike atoms of an element gives the sort that its note names. Unless the quantity names an element, that atom can be of another element from one member to the next, as the one that binds comes first. Outside metals each face has its own zero, its vacuum level, so a change of binding energy between faces includes that of their potentials, and spectra wouldn't show it as it stands. Members can differ in their site and coverage, and their own records have the known errors."], "members": [{"member": "CH3F", "note": "1s of F in CH3F, bonded to C, and to Hf of the surface; counted from free CH3F's F bonded to C; its sort is unchecked against measurements", "r²SCAN": -0.58, "HSE06": -0.57, "PBEsol": -0.75}, {"member": "CH2F2", "note": "1s of F in CH2F2, bonded to C, and to Hf of the surface; counted from free CH2F2's F bonded to C; its sort is unchecked against measurements", "r²SCAN": -1.02, "HSE06": -1.02, "PBEsol": -1.17}, {"member": "CHF3", "note": "1s of F in CHF3, bonded to C, and to Hf of the surface; counted from free CHF3's F bonded to C; its sort is unchecked against measurements", "r²SCAN": -1.42, "HSE06": -1.42, "PBEsol": -1.56}], "agreement": {"margin": 0.1, "all methods": {"on_each_member's_sign": {"agree": 3, "disagree": 0}, "on_each_pair's_order": {"agree": 3, "disagree": 0}}, "HSE06 against r²SCAN": {"on_each_member's_sign": {"agree": 3, "disagree": 0}, "on_each_pair's_order": {"agree": 3, "disagree": 0}, "mean_difference": 0.00333, "mean_absolute_difference_as_percent_of_the_mean_size": 0.3, "mean_absolute_difference_in_changes_between_members_as_percent_of_their_mean_size": 1.2}, "PBEsol against r²SCAN": {"on_each_member's_sign": {"agree": 3, "disagree": 0}, "on_each_pair's_order": {"agree": 3, "disagree": 0}, "mean_difference": -0.153, "mean_absolute_difference_as_percent_of_the_mean_size": 15.2, "mean_absolute_difference_in_changes_between_members_as_percent_of_their_mean_size": 3.6}}}, {"quantity": "C 1s binding energy from the clean face's vacuum level, in eV", "methods_and_checks": ["Plane-wave PAW DFT in VASP 6.6.1, as the difference of total energies with and without a core hole, corrected on a surface for the hole's periodic images. Each functional takes the same structure, which r²SCAN+rVV10 in our DFT code relaxed, mostly from a learned potential's proposal. Each element's binding energies are tied to one measured line, so the functionals' agreement on their size shows little, and it's their changes between members that test them. The runs have a frozen core, and on our test molecules r²SCAN's 2p shifts of Al, Si, P and S were on average 6 to 7% larger than all-electron PySCF's, by up to 0.6 eV, and some metals' were off by as large a share or more. A small shift whose initial- and final-state parts nearly cancel can be off by a larger one. A member with unlike atoms of an element gives the sort that its note names. Unless the quantity names an element, that atom can be of another element from one member to the next, as the one that binds comes first. Outside metals each face has its own zero, its vacuum level, so a change of binding energy between faces includes that of their potentials, and spectra wouldn't show it as it stands. Members can differ in their site and coverage, and their own records have the known errors."], "members": [{"member": "CH3F", "note": "1s of C in CH3F, bonded to 3 H and F; its own record has a doubt; its sort is unchecked against measurements. Its energy was slow to settle, probably as electrons drifted into a level that the hole pulls down, so every functional's value may include some or all of that transfer.", "HSE06": 292.57, "PBEsol": 292.23}, {"member": "CH2F2", "note": "1s of C in CH2F2, bonded to 2 H and 2 F; its own record has a doubt; its sort is unchecked against measurements. Its energy was slow to settle, probably as electrons drifted into a level that the hole pulls down, so every functional's value may include some or all of that transfer.", "r²SCAN": 294.92, "HSE06": 295.07, "PBEsol": 294.63}, {"member": "CHF3", "note": "1s of C in CHF3, bonded to H and 3 F; its sort is unchecked against measurements", "r²SCAN": 297.33, "HSE06": 297.55, "PBEsol": 296.98}]}, {"quantity": "shift from the substrate's own line, of a surface atom that the species has changed, in eV", "methods_and_checks": ["Plane-wave PAW DFT in VASP 6.6.1, as the difference of total energies with and without a core hole, corrected on a surface for the hole's periodic images. Each functional takes the same structure, which r²SCAN+rVV10 in our DFT code relaxed, mostly from a learned potential's proposal. Each element's binding energies are tied to one measured line, so the functionals' agreement on their size shows little, and it's their changes between members that test them. The runs have a frozen core, and on our test molecules r²SCAN's 2p shifts of Al, Si, P and S were on average 6 to 7% larger than all-electron PySCF's, by up to 0.6 eV, and some metals' were off by as large a share or more. A small shift whose initial- and final-state parts nearly cancel can be off by a larger one. A member with unlike atoms of an element gives the sort that its note names. Unless the quantity names an element, that atom can be of another element from one member to the next, as the one that binds comes first. Outside metals each face has its own zero, its vacuum level, so a change of binding energy between faces includes that of their potentials, and spectra wouldn't show it as it stands. Members can differ in their site and coverage, and their own records have the known errors."], "members": [{"member": "CH3F", "note": "4f7/2 of surface Hf bonded to 6 O, and to F of the species; its sort is unchecked against measurements", "r²SCAN": 0.32, "HSE06": 0.35, "PBEsol": 0.31}, {"member": "CH2F2", "note": "4f7/2 of surface Hf bonded to 6 O, and to F of the species; its sort is unchecked against measurements", "r²SCAN": 0.34, "HSE06": 0.37, "PBEsol": 0.32}, {"member": "CHF3", "note": "4f7/2 of surface Hf bonded to 6 O, and to F of the species; its sort is unchecked against measurements", "r²SCAN": 0.3, "HSE06": 0.33, "PBEsol": 0.29}], "agreement": {"margin": 0.1, "all methods": {"on_each_member's_sign": {"agree": 3, "disagree": 0}, "on_each_pair's_order": {"agree": 0, "disagree": 0, "too_close_to_tell": 3}}, "HSE06 against r²SCAN": {"on_each_member's_sign": {"agree": 3, "disagree": 0}, "on_each_pair's_order": {"agree": 0, "disagree": 0, "too_close_to_tell": 3}, "mean_difference": 0.03, "mean_absolute_difference_as_percent_of_the_mean_size": 9.4, "mean_absolute_difference_in_changes_between_members_as_percent_of_their_mean_size": null}, "PBEsol against r²SCAN": {"on_each_member's_sign": {"agree": 3, "disagree": 0}, "on_each_pair's_order": {"agree": 0, "disagree": 0, "too_close_to_tell": 3}, "mean_difference": -0.0133, "mean_absolute_difference_as_percent_of_the_mean_size": 4.2, "mean_absolute_difference_in_changes_between_members_as_percent_of_their_mean_size": null}}}]}